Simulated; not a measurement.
{"formula": "RbK2VO4", "space_group": "I-42m", "property": "electric field gradients and quadrupole couplings", "method": {"name": "r²SCAN", "program": "dft", "known_error": "In our tests on 74 crystals, 83 quadrupole couplings of various elements lay typically 10% from the measured ones, and within 25% four times in five, though small ones can be far off."}, "notes": ["The gradients are for atoms at rest. Vzz is the tensor's principal value of largest size. A coupling is the size of eQVzz/h, for the isotope's tabulated quadrupole moment Q (Stone, IAEA, INDC(NDS)-0833, 2021).", "The remaining notes are on the crystal's structure and ground state.", "In a chromate or an alkali metal's vanadate, the gap in r²SCAN can be too wide, as four were by 15 to 23% in our tests."], "structure": {"cell": {"a": 6.447, "c": 7.368}, "sites": [["Rb", "2a", 0, 0, 0], ["K", "4d", 0, 0.5, 0.25], ["V", "2b", 0, 0, 0.5], ["O", "8i", 0.1551, 0.1551, 0.3674]], "relaxed_in": "r²SCAN", "starting_structure": "a calculated one from the Alexandria database"}, "values": {"sites": {"Rb": {"Vzz_1e21_V_per_m2": -6.56, "asymmetry": 0.0, "isotope": "87Rb", "quadrupole_coupling_size_MHz": 21.2, "highest_NQR_line_MHz": 10.6}, "K": {"Vzz_1e21_V_per_m2": 5.38, "asymmetry": 0.0, "isotope": "39K", "quadrupole_coupling_size_MHz": 7.84, "highest_NQR_line_MHz": 3.92}, "V": {"Vzz_1e21_V_per_m2": 0.87, "asymmetry": 0.0, "Vzz_axis": "along c", "isotope": "51V", "quadrupole_coupling_size_MHz": 1.09, "highest_NQR_line_MHz": 0.234}, "O": {"Vzz_1e21_V_per_m2": -1.64, "asymmetry": 0.69, "isotope": "17O", "quadrupole_coupling_size_MHz": 1.01, "highest_NQR_line_MHz": 0.282}}}, "ground_state": {"method": "r²SCAN", "program": "dft", "energy_above_hull_meV_per_atom": 38, "magnetic_order": "none"}, "notes_on_the_results": {"notes": ["By Löwdin's projections, V's d orbitals hold 3.33 electrons, and dxy + dx²−y² − (dxz + dyz)/2 − dz² is 0.00, with z along the axis of Vzz. These counts move charge from anions to cations, so they compare only between sites with like neighbours, and to about 0.03 electron. A positive imbalance makes Vzz more positive, but uneven p orbitals, which aren't counted, often outweigh it.", "The remaining notes are on the crystal's structure and ground state.", "Another structure of this formula, one from our own calculations in space group P2_1/m, lies 33 meV per atom below the crystal."]}, "run_times": {"this_property": ["r²SCAN single point with electric field gradients (8 atoms, 256 k-points): 11 s on 4 vCPUs (Intel Xeon).", "r²SCAN single point (8 atoms, 256 k-points): 17 s on 4 vCPUs (Intel Xeon).", "Together these used 1.9 vCPU-minutes."]}}